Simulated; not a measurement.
{"formula": "CrNiGe", "space_group": "P-62m", "property": "magnetic moments under pressure", "method": {"name": "r²SCAN, from cells of slightly less and more volume with the shape and atoms relaxed, at 0 K", "program": "dft", "known_error": "In our tests of r²SCAN on three strongly magnetic metals, the net moment's fall with pressure was within 12% of the measured one in two of them, but three times too small in YFe₂, and in 29 crystals whose d ln m/d ln V was 1 or more, another meta-GGA found no magnetic order in half, and typically differed by a factor of two in the rest."}, "notes": ["r²SCAN can give V, Cr or Mn moments that are too large, or that the real metal lacks, and may then make it far too soft. In one test, on ten metals in which a third or more of the atoms were of those elements and had at least 1 μB, three bulk moduli were 24 to 43% below the measured ones, and the rest within 18%.", "The remaining notes are on the crystal's structure and ground state.", "r²SCAN can give a metal moments that are too large, or that the real one lacks, and can choose the wrong order.", "r²SCAN's large moments on Cr made several metals' volumes over 5% too large in our tests."], "caution": "The crystal's structure or ground state is in some doubt; see the notes after the results.", "values": {"log_moment_slope_with_log_volume": 0.7, "hydrostatic_bulk_modulus_GPa": 141}, "structure": {"cell": {"a": 6.103, "c": 3.724}, "sites": [["Cr", "3f", 0.423, 0, 0], ["Ni", "3g", 0.7554, 0, 0.5], ["Ge", "1a", 0, 0, 0], ["Ge", "2d", "1/3", "2/3", 0.5]], "relaxed_in": "r²SCAN", "starting_structure": "a calculated one from the Open Quantum Materials Database"}, "ground_state": {"method": "r²SCAN", "program": "dft", "energy_above_hull_meV_per_atom": 0, "magnetic_order": "antiferromagnetic"}, "notes_on_the_results": {"notes": ["With 2% less and more volume (steps of 0.02 in ln V), and the shape and atoms relaxed, in the same magnetic order, the pressure changes by +2.96 and −2.70 GPa, which is a bulk modulus of 141 GPa. Each 1% of volume changes a by 0.34% and c by 0.32%.", "The integral of the spin density's size, which is 1.31 μB per atom, changes by −1.42% when squeezed and by +1.36% when stretched, so d ln m/d ln V is 0.70.", "The remaining notes are on the crystal's structure and ground state.", "A non-collinear magnetic order, of which none was calculated, is likely to be lower.", "In its magnetic order, a distortion strains the crystal by up to 0.7% and shifts atoms by up to 0.06 Å, which is averaged out in the structure that is given."]}, "run_times": {"this_property": ["r²SCAN relaxation in a fixed cell, 7 runs (18 atoms, 360 k-points, spin-polarised): from 86 s (2 steps) to 3.5 min (4 steps) on 16 vCPUs (Intel Xeon), summing to 17 min."]}}